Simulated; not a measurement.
{"formula": "HoIrGe", "space_group": "Pnma", "property": "relaxed structure and formation energy", "method": {"name": "r²SCAN", "program": "our DFT code", "known_error": "On compounds of trivalent lanthanides with 4f in the core in our tests, it missed measured volumes by 1.5% and five formation enthalpies by 0.1 eV per atom on average. Its competing phases and elements may have used one too. Put on one zero, their energies agreed within 0.13 meV per atom in nine of ten, but about one magnetic run in fifty ended in another state."}, "notes": ["A learned potential took the relaxation's first steps, and DFT finished it. No distortion of lower symmetry was looked for, except any that an order of spins or orbitals brings, so the crystal may be unstable against one.", "The values with spin–orbit coupling rest on a further run, with no atom moved. All the others leave it out. The coupling's change in the states at the Fermi level is from a coarse mesh of k-points, which in our tests left it up to 0.06 per eV per atom off.", "The hull is built from a list of measured and predicted phases of these elements, in the same method. Most of those were relaxed by a learned potential and then loosely by DFT, which in a few left the potential's cell as it was.", "The states at the Fermi level are averaged over about 0.1 eV.", "The formation energy is relative to hcp Ho (taken without spin, though weak 5d moments would lower it by about 20 meV per atom), fcc Ir and diamond Ge.", "Ho is calculated as trivalent, with its 4f electrons held in the core, so their moment and levels are left out. Its PAW file is pslibrary's, regenerated with an added f projector that was set by agreement with VASP.", "Holding 4f in the core leaves false steps in formation energy from one lanthanide to the next. The energy above the hull mostly cancels these steps. A frozen 4f shell overstates the lanthanides' contraction. In our r²SCAN tests against measured cells, insulators' volumes were typically 2% too large with Pr or Nd and 1 to 2% too small with Dy to Tm, against 0.5% too large with Y, La or Lu.", "Its values with spin–orbit coupling are our DFT code's without it, plus the changes that VASP finds in r²SCAN, since our DFT code can't add it with our PAW files that hold 4f electrons in the core."], "values": {"formation_energy_eV_per_atom": -1.045, "energy_above_hull_meV_per_atom": 0, "band_gap_eV": 0.0, "states_at_fermi_level_per_eV_per_atom": 0.31, "unenhanced_sommerfeld_coefficient_mJ_per_K2_per_mol_of_atoms": 0.73, "density_g_per_cm3": 12.96, "volume_Å3_per_atom": 18.36, "magnetic_order_without_4f_moments": "none", "formation_energy_with_spin_orbit_eV_per_atom": -1.045, "band_gap_with_spin_orbit_eV": 0.0, "states_at_fermi_level_with_spin_orbit_per_eV_per_atom": 0.31, "dimensions_of_bonding": 3, "is_polar": false, "nearest_neighbours_Å": {"Ir–Ge": 2.54, "Ho–Ge": 2.95}, "neighbours": {"Ho": "5 Ge (2 at 2.95 and 3 at 3.01 Å), 6 Ir at 3.01 to 3.27 Å and 4 Ho (2 at 3.52 and 2 at 3.61 Å) [1 more Ge at 3.48 Å]", "Ir": "4 Ge (3 at 2.54 and 1 at 2.61 Å), 6 Ho at 3.01 to 3.27 Å and 2 Ir at 3.21 Å", "Ge": "4 Ir (3 at 2.54 and 1 at 2.61 Å) and 5 Ho (2 at 2.95 and 3 at 3.01 Å) [1 more Ho at 3.48 Å]"}, "shortest_distances_of_other_pairs_Å": {"Ge–Ge": 3.93}, "lowest_mixture_of_other_formulas": [{"formula": "Ho3Ir2Ge3", "space_group": "Cmcm", "share_of_atoms": 0.635, "formation_energy_eV_per_atom": -1.034, "structure_is_from": "the Materials Project"}, {"formula": "Ho4Ir7Ge6", "space_group": "Im-3m", "share_of_atoms": 0.27, "formation_energy_eV_per_atom": -0.973, "structure_is_from": "the Materials Project"}, {"formula": "HoIr2", "space_group": "Fd-3m", "share_of_atoms": 0.095, "formation_energy_eV_per_atom": -0.92, "structure_is_from": "the Materials Project"}], "energy_above_that_mixture_meV_per_atom": -38}, "structure": {"cell": {"a": 6.823, "b": 4.273, "c": 7.558}, "sites": [["Ho", "4c", 0.0048, 0.25, 0.1922], ["Ir", "4c", 0.1601, 0.25, 0.5647], ["Ge", "4c", 0.2918, 0.25, 0.8892]], "relaxed_in": "r²SCAN", "before_relaxation": {"source": "a calculated one from the Materials Project", "space_group": "Pnma", "cell": {"a": 6.831, "b": 4.274, "c": 7.564}, "sites": [["Ho", "4c", 0.0043, 0.25, 0.1924], ["Ir", "4c", 0.1597, 0.25, 0.565], ["Ge", "4c", 0.2918, 0.25, 0.889]]}}, "notes_on_the_results": {"notes": ["Learned potentials relaxed some other structures of this formula and put them higher, and DFT didn't calculate them. The nearest are in space groups P-62m and I4_1md, and are estimated to lie about 85 and 125 meV per atom higher.", "The relaxed crystal is itself among the listed phases, one from the Materials Project, and the Materials Project or the COD lists a sample in its space group.", "No lower state came from starting with parallel spins."]}, "run_times": {"relaxation_and_ground_state": ["The learned potential PET-OMat, first guess at the structure, which DFT may not use (12 atoms): 8 s on 4 vCPUs (Intel Xeon).", "Our DFT code, r²SCAN single point, 5 runs (12 atoms): from 13 s (144 k-points, light settings) to 33 s (400 k-points) on 4 vCPUs (AMD EPYC), summing to 1.8 min.", "Our DFT code, r²SCAN relaxation (12 atoms, 168 k-points, 5 steps): 14 s on 16 vCPUs (AMD EPYC).", "Our DFT code, r²SCAN single point with band energies (12 atoms, 224 k-points, bands at 198 k-points): 16 s on 16 vCPUs (AMD EPYC)."]}}